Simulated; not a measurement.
{"formula": "Mg2IrAg", "space_group": "P4/mmm", "property": "plasma frequency and Fermi velocity", "method": {"name": "r²SCAN", "program": "The DFT code and BoltzTraP2 26.3.1", "known_error": "In our tests on 28 metals, its plasma frequencies missed the measured ones by 13% in the median and were mostly too high, most of all in the magnets Fe and FeSn, at 1.7 and 2.6 times the measured."}, "notes": ["BoltzTraP2 interpolated the bands from 288 irreducible k-points. The sums over the Fermi surface are at 300 K, without spin–orbit coupling. The plasma frequency is Drude's, unscreened. All electrons are taken to have one mean free path λ, which isn't calculated. Correlations that make electrons heavier are left out."], "caution": "The crystal's structure or ground state is in some doubt; see the notes after the results.", "structure": {"cell": {"a": 3.166, "c": 6.499}, "sites": [["Mg", "2g", 0, 0, 0.2245], ["Ir", "1c", 0.5, 0.5, 0], ["Ag", "1d", 0.5, 0.5, 0.5]], "relaxed_in": "r²SCAN", "starting_structure": "a calculated one from the Open Quantum Materials Database"}, "values": {"plasma_frequency_eV": 6.1, "rms_fermi_velocity_1e5_m_per_s": 9.09, "resistivity_times_mean_free_path_1e-16_ohm_m2": 12.4, "lowest_plasma_frequency_eV": 5.71, "highest_plasma_frequency_eV": 6.82, "resistivity_times_mean_free_path_along_best_axis_1e-16_ohm_m2": 9.87, "resistivity_times_mean_free_path_along_worst_axis_1e-16_ohm_m2": 14.2}, "ground_state": {"method": "r²SCAN", "program": "dft", "energy_above_hull_meV_per_atom": 0, "magnetic_order": "none"}, "notes_on_the_results": {"notes": ["The plasma frequency is 5.71 eV in the ab plane and 6.82 along c, with a root mean square of 6.10. On their own k-mesh, these sums have 0.28 states per eV and atom at the Fermi level.", "The resistivity times λ is 14.2 × 10⁻¹⁶ Ω m² in the ab plane and 9.87 along c, with a harmonic mean of 12.4.", "The remaining notes are on the crystal's structure and ground state.", "Learned potentials relaxed some other structures of this formula and put them higher, and DFT didn't calculate them, so one may still be lower."]}, "run_times": {"this_property": ["r²SCAN single point with band energies, 3 runs (4 atoms, 648 k-points): from 7 s (bands at 126 k-points) to 10 s (bands at 288 k-points) on 4 vCPUs (AMD EPYC), summing to 26 s.", "BoltzTraP2, band interpolation and Boltzmann transport, 2 runs (4 atoms, 4 bands): 10 s (288 irreducible k-points) and 11 s (126 irreducible k-points) on 4 vCPUs (AMD EPYC).", "Together these used 3.1 vCPU-minutes."]}}